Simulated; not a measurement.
{"formula": "AgMnCr4S8", "space_group": "F-43m", "property": "magnetic ground state among collinear orders", "method": {"name": "r²SCAN", "program": "dft", "known_error": "On metals of V to Ni other than oxides and halides in our tests, it told rightly whether a magnet has a net moment or is an antiferromagnet in 82 of 96, made strong magnets' net moments 14% too large on average, and gave moments to 13 of 22 that have no magnetic order. Its competing phases and elements may have used one too. Put on one zero, their energies agreed within 0.13 meV per atom in nine of ten, but about one magnetic run in fifty ended in another state."}, "notes": ["The moments are spins alone, and a site's is that within a sphere whose radius is about 0.4 of its atom's shortest bond.", "A label such as S1 counts that element's sites, in the structure's order.", "The polarisation is averaged over about 0.1 eV.", "Without a U, r²SCAN can turn an insulating sulfide or selenide with moments into a metal, as r²SCAN did GaV₄S₈ in our tests, though most such metals had no gap in HSE06 either.", "r²SCAN can give a metal moments that are too large, or that the real one lacks, and can choose the wrong order."], "caution": "Some of these results are doubtful; see the notes after them.", "values": {"magnetic_order": "ferromagnetic", "kind_of_order_is_decided_in_this_method": true, "net_moment_μB_per_formula_unit": 16.0, "magnetisation_T": 0.72, "site_moments_μB": {"Ag": -0.09, "Mn": 4.07, "Cr": 2.79, "S1": -0.1, "S2": -0.14}, "spin_polarisation_at_fermi_level_percent": 100, "whole_band_gap_of_the_insulating_spin_eV": 1.76, "list_of_orders": [{"order": "parallel spins", "energy_meV_per_magnetic_atom": 0}, {"order": "spins opposed in none of the Cr–Cr pairs at 3.53 Å, 2/3 at 3.63 Å and 1/3 of the Cr–Mn pairs at 4.20 Å", "energy_meV_per_magnetic_atom": 37}, {"order": "spins opposed in half of the Cr–Cr pairs at 3.53 Å, half at 3.63 Å and 1/4 of the Cr–Mn pairs at 4.20 Å", "energy_meV_per_magnetic_atom": 40}, {"order": "Cr opposed to Mn (spins opposed in none of the Cr–Cr pairs at 3.53 Å, none at 3.63 Å and all of the Cr–Mn pairs at 4.20 Å)", "energy_meV_per_magnetic_atom": 44}]}, "structure": {"cell": {"a": 10.129}, "sites": [["Ag", "4a", 0, 0, 0], ["Mn", "4c", 0.25, 0.25, 0.25], ["Cr", "16e", 0.6267, 0.6267, 0.6267], ["S", "16e", 0.3855, 0.3855, 0.3855], ["S", "16e", 0.8611, 0.8611, 0.8611]], "relaxed_in": "r²SCAN", "starting_structure": "a calculated one, made by putting other elements into a structure from the Materials Project or the Crystallography Open Database and relaxing it with the learned potential PET-OMat"}, "ground_state": {"method": "r²SCAN", "program": "dft", "energy_above_hull_meV_per_atom": 0}, "notes_on_the_results": {"notes": ["By their coarse meshes of k-points, the list's energies can be several meV off.", "This is the lowest state found from ten collinear starts. The list's distances and energies, per Mn or Cr atom, are from rougher runs with fewer k-points, on the structure relaxed from parallel spins. With the two compared states relaxed and with the full k-points, the best other state lies 33 meV per Mn or Cr atom higher. The list leaves out further states, from +41 up.", "The Mn ions lie on a symmetry axis and, by a rough count from the net moment, may have their d level partly filled, and no run started from a Jahn–Teller distortion that alternates from ion to ion. So r²SCAN could have missed a gap that needs such a distortion, or an order of the orbitals or charges.", "The ground state's Fermi level lies about 0.3 eV below a gap of about 1.1 eV, with 1 hole between them for every 14 atoms. It is a half-metal, with its gap in the minority spin."]}}